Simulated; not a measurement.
{"defect": "a vacancy of As", "place": "5.0 Å into the In₀.₅Ga₀.₅As from interface 1, the upper (110) face of In₀.₅Ga₀.₅As under Al₂O₃", "stack": "Al₂O₃ on In₀.₅Ga₀.₅As(110)", "series": ["the As vacancy in a stack of Al₂O₃ on In₀.₅Ga₀.₅As(110), by its depth at interface 1, the upper (110) face of In₀.₅Ga₀.₅As under Al₂O₃"], "model": "The clean cell has 262 atoms and is 11.8 × 12.5 Å in the plane. It repeats 18 Å of In₀.₅Ga₀.₅As and 12 Å of amorphous Al₂O₃, with no vacuum. The cell is a periodic stack of 18 Å of In₀.₅Ga₀.₅As(110), at its own r²SCAN lattice in the plane, and 12 Å of amorphous Al₂O₃, of about 3.2 g/cm³. The alloy is ordered, with In and Ga in alternate (110) planes, and Ga in the outer ones. The channel's two faces have 8 Ga–O, 4 As–Al, 2 Ga–H and 2 As–H bonds. The film has just enough oxygen to close every shell. The learned potentials NEP89 and PET-MAD melted the film and cooled it over about 110 ps, with restraints that kept the faces' chosen bonds, the layers and a small dipole, and kept it from crystallising. It was chosen from several such quenches for a clean gap and a weak field in the channel, in r²SCAN. r²SCAN made and undid 12 defects in it, to let it settle, and relaxed its atoms and its period. A real interface has many local structures, and this is only one model. Its faces' As was allowed to bond to the film's metal but not to O, which sets a large dipole. Six As and two Ga atoms there are threefold. In HSE06 the film's bands, and probably its defects' levels with them, lie 1.5 eV lower against the channel than on a cation-terminated (001) face, and the barrier for electrons is 1.2 eV in place of 2.8. Measured barriers are nearer the latter.", "method": "Plane-wave PAW DFT in our DFT code, with waves that fade out about a cutoff of 510 eV and end at 561, the one k-point (¼, ¼, ¼) and 0.01 eV of Gaussian smearing. The meta-GGA r²SCAN and the screened hybrid HSE06 each relaxed all the atoms, at a fixed lattice. The learned potential PET-MAD, which knows no charge, relaxed 70 starts near this site and proposed 22 forms. Rough neutral single points, and then the relaxed states' orbitals, suggested which charges could be stable with the Fermi level between about -0.2 and 1.1 eV on HSE06's scale below. No charge past ±4 was tried, nor past ±2 in a cell that differs from the clean one only by an O atom or an added H. r²SCAN relaxed the likeliest forms, and some that were built by rule, with the charge +3, +2, +1, 0, −1, −2, −3 or −4. In each charge that it held, it also relaxed any new form among the lowest two that another learned potential found from those forms and 32 or more distortions. That search had two rounds, whose starts and forms are counted together, repeats included. The second had more and other distortions, and handed up to twice as many forms to r²SCAN. Forms in which two of the alloy's own unlike atoms had changed places were dropped, and the lowest were relaxed again with those changed back. HSE06 relaxed the lowest of them and further starts, with the charge +1, 0, −1, −2 or −3. Each charge's lowest state was then solved again, in every functional, with a free spin and a search for lower electronic states. A charge counts only if it stays at the defect. Its periodic images are removed by this study's own solution of Komsa and Pasquarello's model, with a Gaussian charge and a fitted dipole between layers of calculated permittivity, lined up at the far atoms. As a check, HSE06 relaxed each state again in a cell of twice the area, without that search. A layer's band edges are calculated apart, in the same functional on a k-mesh, and lined up by the potential at its inner atoms. They are the bulk material's, and lack a thin layer's confinement, though a monolayer's are those of the lone sheet. A crystal's have r²SCAN's shift from spin–orbit coupling, which nothing else has, and a glass's lie in the tails of its bands. No energy has vibrations or temperature.", "known_errors": "Against 10 measured levels of dangling bonds at Si and SiC under SiO₂, HSE06 was 0.58 eV off on average (28% of the gap). That failed our check, as it did no better between like cases than predicting no change. On Si its +1/0 levels were on average 0.31 eV too low (28%), and its 0/−1 levels 0.13 eV too high (12%). On SiC those of a C adatom over a second-layer C, which may not be the measured centre, were 2.01 eV too high (62%). Against 46 measured levels of main-group defects in bulk crystals, placed in the middle of such stacks' channels, HSE06 gave a value for 43, and was 0.13 eV off on average (7% of the gap). That missed our marks, but beat predicting no change between like cases. Against 24 measured levels of transition metals placed likewise, HSE06 was 0.18 eV off on average (13% of the gap). That passed our check. Against 9 measured levels in insulators, which are less surely assigned, HSE06 gave a value for 7, and was 0.54 eV off on average (8% of the insulator's calculated gap), mostly too low. That missed our marks, but beat predicting no change between like cases. Against 36 measured valence offsets at insulators, HSE06 was 0.73 eV off on average (36% of their size), mostly too low. That missed our marks, but beat predicting no change between like cases. HSE06's isotropic hyperfine couplings were a median of 22% from 9 measured ones. That missed our marks, but beat predicting no change between like cases. This stack's HSE06 barrier for holes from In₀.₅Ga₀.₅As into amorphous Al₂O₃, as a mean over its interfaces, is 1.04 eV (39%) over one laboratory's measurement. This stack's HSE06 barrier for electrons from the valence edge of In₀.₅Ga₀.₅As into amorphous Al₂O₃, as a mean over its interfaces, is 1.63 eV (48%) under the median of 2 laboratories' measurements. A 4×4 k-mesh moved r²SCAN's formation energies of seven defects by up to 0.03 eV (about 1%) in a stack on Si that is 12 Å wide, and a Si vacancy's by 0.18 eV (about 5%) in one of 11 Å. The search for forms had one round unless the method says two, and it can miss a lower one, above all in a glass. After one round, a harder search put some charge over 0.1 eV lower in r²SCAN in 18 of 70 random defects, by 0.55 eV on average (19% of those formation energies) and up to 1.3. After two, a third round did so in 8 of 50 others, by 0.47 eV on average (23% of those formation energies) and up to 1.0. A state with fewer than two unpaired electrons had our DFT code's light search for lower electronic states, and its standard one lowered none of 180 such states. In 139 defects, VASP's r²SCAN levels on the same structures differed by 0.02 eV on average (0.8% of the first layer's HSE06 gap).", "notes": ["In HSE06 these atoms have left their sites in the clean stack, by up to 1.6 Å: in charge −3, In85. The energies and levels of such a charge include that rearrangement.", "In HSE06's charge −1, −2 and −3 the stack has rebonded well beyond the defect, and an atom over 5 Å away has moved by over 1 Å. Its energy and levels include that rearrangement.", "A cell of twice the area moves HSE06's energy of charge −2 by +0.17 eV and −3 by +0.34 eV, so the values aren't converged to better than that.", "At a level outside the gap of In₀.₅Ga₀.₅As, one of the two charges would in time give its carrier to those bands. It stays at the defect here, since this thin cell's gap is wider or its own atoms hold it."], "conventions": "Edges, levels and orbitals count from each functional's own valence edge of In₀.₅Ga₀.₅As, where that layer comes nearest to the defect. A formation energy has the Fermi level there, and exchanges atoms with grey As. A solid element has its r²SCAN structure, with rVV10 for As, a dense k-mesh, and no spin unless it's Cr, Mn, Fe, Co or Ni. Atoms keep their numbers in the clean stack. The near atoms' places count from the defect's centre, with z across the layers. Each is at its periodic image nearest that, so a bond may cross the cell's edge. An IAO charge is an atom's charge in our DFT code's intrinsic atomic orbitals. A distortion includes any shift of whole layers against each other, which so small a cell can exaggerate.", "the_site_in_the_clean_stack_in_HSE06": {"atoms": [{"atom": "As77", "bonds_angstrom": ["Ga 2.482", "Ga 2.489", "In 2.610", "In 2.629"], "bond_angles_degrees": [104.7, 108.0, 108.2, 110.4, 110.8, 114.3], "iao_charge": -0.17}], "distances_between_its_neighbours_angstrom": [4.13, 4.14, 4.15, 4.18, 4.18, 4.21]}, "band_edges_eV": {"HSE06": {"In₀.₅Ga₀.₅As": {"valence": 0.0, "conduction": 0.52}, "amorphous Al₂O₃": {"valence": -4.06, "conduction": 1.38}}, "HISS": {"In₀.₅Ga₀.₅As": {"valence": 0.0, "conduction": 0.84}, "amorphous Al₂O₃": {"valence": -4.64, "conduction": 1.86}}, "TASK": {"In₀.₅Ga₀.₅As": {"valence": 0.0, "conduction": 0.83}, "amorphous Al₂O₃": {"valence": -3.72, "conduction": 2.4}}, "r²SCAN": {"In₀.₅Ga₀.₅As": {"valence": 0.0, "conduction": 0.19}, "amorphous Al₂O₃": {"valence": -3.43, "conduction": 0.94}}, "G₀W₀ from HSE06, in the bulk crystal, on HSE06's scale, with no like correction to the defect's levels": {"known_error": "G₀W₀'s edges aren't shown to be better than the hybrids'. It has no vertex terms or vibrations, its gap of Si is 1.41 eV, or 26% over the 1.12 measured at room temperature, and a start from r²SCAN made seven crystals' gaps 6 to 15% narrower.", "In₀.₅Ga₀.₅As": {"valence": -0.53, "conduction": 0.14}}}, "lowest held charges as the Fermi level rises through the gap of In₀.₅Ga₀.₅As": {"HSE06": ["+1", "−1"], "HISS": ["+1", "−1"], "TASK": ["+1", "−1"], "r²SCAN": ["+1"]}, "charge_transition_levels": [{"charges": "+1/0", "eV": {"HSE06": 0.71, "HISS": 0.94, "TASK": 0.54, "r²SCAN": 0.42}, "against In₀.₅Ga₀.₅As": {"over the conduction edge": ["HSE06", "HISS", "r²SCAN"], "in the gap": ["TASK"]}, "in_HSE06": {"both_charges_can_be_the_lowest": false, "mass_weighted_distortion_angstrom_root_u": 8.8, "from the edges of In₀.₅Ga₀.₅As, eV": {"over_valence": 0.71, "under_conduction": -0.19}, "from the edges of amorphous Al₂O₃, eV": {"over_valence": 4.76, "under_conduction": 0.68}, "at the fixed atoms of charge 0": {"vertical_level_eV": 0.26, "relaxation_energy_eV": 0.45}, "eV in a cell of twice the area": 0.71}}, {"charges": "+1/−1", "eV": {"HSE06": 0.49, "HISS": 0.78, "TASK": 0.26, "r²SCAN": 0.24}, "against In₀.₅Ga₀.₅As": {"in the gap": ["HSE06", "HISS", "TASK"], "over the conduction edge": ["r²SCAN"]}, "in_HSE06": {"both_charges_can_be_the_lowest": true, "mass_weighted_distortion_angstrom_root_u": 19.3, "note": "The two charges differ in their bonds, so the distortion and any relaxation energy include that rebonding, which may have a barrier.", "from the edges of In₀.₅Ga₀.₅As, eV": {"over_valence": 0.49, "under_conduction": 0.03}, "from the edges of amorphous Al₂O₃, eV": {"over_valence": 4.55, "under_conduction": 0.89}, "eV in a cell of twice the area": 0.55}}, {"charges": "0/−1", "eV": {"HSE06": 0.28, "HISS": 0.62, "TASK": -0.03, "r²SCAN": 0.07}, "against In₀.₅Ga₀.₅As": {"in the gap": ["HSE06", "HISS", "r²SCAN"], "under the valence edge": ["TASK"]}, "in_HSE06": {"both_charges_can_be_the_lowest": false, "mass_weighted_distortion_angstrom_root_u": 14.7, "note": "The two charges differ in their bonds, so the distortion and any relaxation energy include that rebonding, which may have a barrier.", "from the edges of In₀.₅Ga₀.₅As, eV": {"over_valence": 0.28, "under_conduction": 0.24}, "from the edges of amorphous Al₂O₃, eV": {"over_valence": 4.34, "under_conduction": 1.1}, "eV in a cell of twice the area": 0.39}}, {"charges": "−1/−2", "eV": {"HSE06": 1.08, "HISS": 1.21, "TASK": 1.09, "r²SCAN": 0.8}, "against In₀.₅Ga₀.₅As": {"over the conduction edge": ["HSE06", "HISS", "TASK", "r²SCAN"]}, "in_HSE06": {"both_charges_can_be_the_lowest": false, "mass_weighted_distortion_angstrom_root_u": 14.0, "note": "The two charges differ in their bonds, so the distortion and any relaxation energy include that rebonding, which may have a barrier.", "from the edges of In₀.₅Ga₀.₅As, eV": {"over_valence": 1.08, "under_conduction": -0.56}, "from the edges of amorphous Al₂O₃, eV": {"over_valence": 5.14, "under_conduction": 0.3}, "at the fixed atoms of charge −1": {"relaxation_energy_eV": 0.11}, "eV in a cell of twice the area": 1.19}}, {"charges": "−1/−3", "eV": {"HSE06": 0.98, "HISS": 1.1, "TASK": 0.99, "r²SCAN": 0.73}, "against In₀.₅Ga₀.₅As": {"over the conduction edge": ["HSE06", "HISS", "TASK", "r²SCAN"]}, "in_HSE06": {"both_charges_can_be_the_lowest": true, "mass_weighted_distortion_angstrom_root_u": 20.3, "note": "The two charges differ in their bonds, so the distortion and any relaxation energy include that rebonding, which may have a barrier.", "from the edges of In₀.₅Ga₀.₅As, eV": {"over_valence": 0.98, "under_conduction": -0.46}, "from the edges of amorphous Al₂O₃, eV": {"over_valence": 5.04, "under_conduction": 0.4}, "eV in a cell of twice the area": 1.12}}, {"charges": "−2/−3", "eV": {"HSE06": 0.88, "HISS": 0.99, "TASK": 0.89, "r²SCAN": 0.67}, "against In₀.₅Ga₀.₅As": {"over the conduction edge": ["HSE06", "HISS", "TASK", "r²SCAN"]}, "in_HSE06": {"both_charges_can_be_the_lowest": false, "mass_weighted_distortion_angstrom_root_u": 7.0, "note": "The two charges differ in their bonds, so the distortion and any relaxation energy include that rebonding, which may have a barrier.", "from the edges of In₀.₅Ga₀.₅As, eV": {"over_valence": 0.88, "under_conduction": -0.36}, "from the edges of amorphous Al₂O₃, eV": {"over_valence": 4.93, "under_conduction": 0.51}, "at the fixed atoms of charge −2": {"relaxation_energy_eV": 0.28}, "eV in a cell of twice the area": 1.05}}], "U = E(q+1) + E(q−1) − 2E(q), in eV, by q": {"0": {"HSE06": -0.42, "HISS": -0.32, "TASK": -0.58, "r²SCAN": -0.35}, "−1": {"HSE06": 0.8, "HISS": 0.6, "TASK": 1.12, "r²SCAN": 0.73}, "−2": {"HSE06": -0.21, "HISS": -0.22, "TASK": -0.21, "r²SCAN": -0.13}}, "charge_states": [{"charge": "+1", "formation_energy_eV": {"HSE06": 2.27, "HISS": 2.52, "r²SCAN": 2.49}, "in_HSE06": {"net_spin_moment_mu_B": 0, "atoms": [{"atom": "Ga75", "bonds_angstrom": {"As65": 2.396, "As86": 2.405, "As74": 2.413}, "bond_angles_degrees": [114.9, 117.9, 122.2], "iao_charge": 0.22, "iao_charge_in_the_clean_stack": 0.1}, {"atom": "Ga76", "bonds_angstrom": {"As73": 2.411, "As62": 2.424, "As87": 2.437}, "bond_angles_degrees": [113.7, 118.5, 122.1], "iao_charge": 0.22, "iao_charge_in_the_clean_stack": 0.11}, {"atom": "In85", "bonds_angstrom": {"As93": 2.637, "As92": 2.677, "As97": 2.741, "In66": 3.076}, "bond_angles_degrees": [95.5, 96.5, 97.2, 97.9, 99.6, 157.0], "iao_charge": 0.12, "iao_charge_in_the_clean_stack": 0.24}, {"atom": "In66", "bonds_angstrom": {"As71": 2.679, "As68": 2.684, "As49": 2.744, "In85": 3.076}, "bond_angles_degrees": [97.5, 98.1, 99.1, 100.4, 102.5, 149.3], "iao_charge": 0.12, "iao_charge_in_the_clean_stack": 0.24}], "distances_across_the_defect_angstrom": {"In85–In66": 3.08, "Ga76–In85": 4.19, "Ga75–In66": 4.21, "Ga75–In85": 4.3, "Ga76–In66": 4.31, "Ga75–Ga76": 5.02}, "new_bonds_angstrom": {"In66–In85": 3.08, "H110–Al204": 1.92}, "largest_move_of_a_host_atom_angstrom": {"within 5 Å": 0.6, "beyond": 1.08}, "localised_orbitals": [{"eV": 1.1, "spin": "both", "filling": 0.0, "share_on_the_near_atoms": 0.54, "largest_shares": {"Ga76": 0.14, "Ga75": 0.13, "In66": 0.05, "Ga78": 0.04}}, {"eV": 1.29, "spin": "both", "filling": 0.0, "share_on_the_near_atoms": 0.49, "largest_shares": {"In85": 0.14, "In66": 0.12, "As97": 0.05, "As49": 0.04}}, {"eV": 1.58, "spin": "both", "filling": 0.0, "share_on_the_near_atoms": 0.35, "largest_shares": {"Ga75": 0.09, "Ga76": 0.06, "Ga8": 0.04, "In66": 0.03}}], "included_correction_for_periodic_images_eV": 0.06, "near_atoms_angstrom": {"In66": [-1.5, -0.04, -1.5], "In85": [-1.44, -0.08, 1.58], "Ga75": [1.6, 2.44, -0.1], "Ga76": [1.6, -2.57, 0.11], "As86": [2.62, 1.99, 2.03], "As49": [-0.15, -0.04, -3.88], "As62": [2.64, -2.1, -2.02], "As65": [2.72, 2.0, -2.17], "As97": [-0.34, 0.06, 4.08], "As87": [2.73, -2.16, 2.23], "As74": [-0.08, 4.17, -0.07], "As92": [-3.22, 1.88, 1.97], "As93": [-3.1, -2.09, 2.02], "As71": [-3.2, 1.96, -2.02], "As68": [-3.2, -2.07, -1.98], "As73": [-0.07, -4.31, 0.02], "Ga101": [0.77, 2.24, 3.68]}}, "change of HSE06's formation energy in a cell of twice the area, eV": -0.06, "higher_forms_without_the_electronic_search": {"HSE06": [{"eV_higher": 0.03, "net_spin_moment_mu_B": 0, "new_bonds_angstrom": {"In66–In85": 3.08}}], "r²SCAN": [{"eV_higher": 0.35, "net_spin_moment_mu_B": 0, "new_bonds_angstrom": {"In66–Ga75": 2.94, "In85–O113": 2.34, "As97–Al242": 2.71}, "broken_bonds_angstrom": {"As97–Al234": 3.83, "Ga104–O113": 3.34}}]}}, {"charge": "0", "formation_energy_eV": {"HSE06": 2.97, "HISS": 3.46, "r²SCAN": 2.91}, "in_HSE06": {"net_spin_moment_mu_B": 1, "atoms": [{"atom": "Ga75", "bonds_angstrom": {"As65": 2.398, "As74": 2.408, "As86": 2.412}, "bond_angles_degrees": [114.6, 118.3, 121.4], "iao_charge": 0.21, "iao_charge_in_the_clean_stack": 0.1}, {"atom": "Ga76", "bonds_angstrom": {"As73": 2.488, "As87": 2.517, "As62": 2.568}, "bond_angles_degrees": [100.5, 109.2, 109.9], "iao_charge": 0.01, "iao_charge_in_the_clean_stack": 0.11}, {"atom": "In85", "bonds_angstrom": {"As93": 2.652, "As97": 2.801, "As92": 2.822, "In66": 3.114}, "bond_angles_degrees": [88.9, 89.0, 90.8, 96.4, 99.5, 164.1], "iao_charge": 0.11, "iao_charge_in_the_clean_stack": 0.24}, {"atom": "In66", "bonds_angstrom": {"As71": 2.654, "As68": 2.677, "As49": 2.718, "In85": 3.114}, "bond_angles_degrees": [98.2, 100.2, 101.2, 101.7, 107.8, 140.9], "iao_charge": 0.14, "iao_charge_in_the_clean_stack": 0.24}], "distances_across_the_defect_angstrom": {"In85–In66": 3.11, "Ga76–In85": 3.19, "Ga76–In66": 3.94, "Ga75–In85": 4.18, "Ga75–In66": 4.25, "Ga75–Ga76": 4.58}, "new_bonds_angstrom": {"In66–In85": 3.11, "H110–Al204": 1.91}, "largest_move_of_a_host_atom_angstrom": {"within 5 Å": 0.77, "beyond": 1.11}, "hirshfeld_spins": {"Ga76": 0.22, "In66": 0.15, "As87": 0.07, "In85": 0.06}, "hyperfine_couplings_MHz": [{"atom": "In66", "isotope": "In-115", "isotropic": 1611.5, "principal_values": [1564.4, 1572.7, 1697.4]}, {"atom": "Ga76", "isotope": "Ga-69", "isotropic": 1495.5, "principal_values": [1450.0, 1456.1, 1580.5]}, {"atom": "In85", "isotope": "In-115", "isotropic": -428.5, "principal_values": [-455.5, -439.8, -390.3]}, {"atom": "As87", "isotope": "As-75", "isotropic": 155.8, "principal_values": [133.4, 137.0, 197.0]}], "localised_orbitals": [{"eV": 0.31, "spin": "up", "filling": 1.0, "share_on_the_near_atoms": 0.68, "largest_shares": {"Ga76": 0.17, "In66": 0.13, "As87": 0.06, "In85": 0.06}}, {"eV": 0.89, "spin": "down", "filling": 0.0, "share_on_the_near_atoms": 0.66, "largest_shares": {"Ga76": 0.17, "In66": 0.13, "In85": 0.06, "As87": 0.06}}, {"eV": 1.32, "spin": "up", "filling": 0.0, "share_on_the_near_atoms": 0.43, "largest_shares": {"Ga75": 0.11, "In85": 0.08, "In66": 0.05, "As97": 0.03}}, {"eV": 1.36, "spin": "down", "filling": 0.0, "share_on_the_near_atoms": 0.36, "largest_shares": {"Ga75": 0.09, "In85": 0.06, "In66": 0.05, "Ga8": 0.03}}], "included_correction_for_periodic_images_eV": 0.0, "near_atoms_angstrom": {"In85": [-1.21, -0.26, 1.46], "In66": [-1.59, 0.03, -1.62], "Ga76": [1.13, -2.08, 0.29], "Ga75": [1.55, 2.46, -0.11], "As62": [2.5, -2.04, -1.88], "As86": [2.58, 1.99, 2.02], "As49": [-0.17, 0.01, -3.93], "As65": [2.69, 2.04, -2.17], "As92": [-3.13, 1.75, 1.93], "As97": [-0.34, 0.03, 4.11], "As87": [2.71, -2.19, 2.25], "As93": [-3.07, -2.08, 1.96], "As74": [-0.11, 4.22, -0.06], "As73": [-0.06, -4.24, 0.05], "As68": [-3.24, -2.05, -2.0], "As71": [-3.27, 2.04, -2.04], "Ga101": [0.74, 2.23, 3.69]}}, "change of HSE06's formation energy in a cell of twice the area, eV": -0.05, "higher_forms_without_the_electronic_search": {"r²SCAN": [{"eV_higher": 0.06, "net_spin_moment_mu_B": 1, "new_bonds_angstrom": {"In66–In85": 3.12}}, {"eV_higher": 0.12, "net_spin_moment_mu_B": 1, "new_bonds_angstrom": {"In66–In85": 3.09}}, {"eV_higher": 0.56, "net_spin_moment_mu_B": 1, "new_bonds_angstrom": {"In66–In85": 3.06}}]}}, {"charge": "−1", "formation_energy_eV": {"HSE06": 3.25, "HISS": 4.08, "r²SCAN": 2.98}, "in_HSE06": {"net_spin_moment_mu_B": 0, "atoms": [{"atom": "Ga75", "bonds_angstrom": {"As74": 2.472, "As65": 2.483, "As86": 2.612, "In66": 2.929}, "bond_angles_degrees": [98.7, 102.6, 102.9, 103.1, 108.6, 138.8], "iao_charge": 0.0, "iao_charge_in_the_clean_stack": 0.1}, {"atom": "Ga76", "bonds_angstrom": {"As73": 2.483, "As87": 2.526, "As62": 2.652, "In85": 2.917}, "bond_angles_degrees": [96.0, 100.5, 105.4, 105.9, 107.1, 139.1], "iao_charge": 0.0, "iao_charge_in_the_clean_stack": 0.11}, {"atom": "In85", "bonds_angstrom": {"As93": 2.632, "As97": 2.736, "As92": 2.877, "Ga76": 2.917}, "bond_angles_degrees": [87.9, 90.6, 102.7, 103.7, 108.0, 154.9], "iao_charge": 0.16, "iao_charge_in_the_clean_stack": 0.24}, {"atom": "In66", "bonds_angstrom": {"As71": 2.667, "As49": 2.678, "As68": 2.897, "Ga75": 2.929}, "bond_angles_degrees": [89.0, 94.5, 99.2, 105.7, 106.6, 155.4], "iao_charge": 0.16, "iao_charge_in_the_clean_stack": 0.24}, {"atom": "O187", "bonds_angstrom": {"Al148": 1.756, "Al238": 1.838, "Al168": 1.843}, "bond_angles_degrees": [95.9, 98.5, 146.9], "iao_charge": -0.9, "iao_charge_in_the_clean_stack": -0.87}, {"atom": "Al189", "bonds_angstrom": {"O193": 1.685, "O114": 1.767, "O231": 1.768, "As99": 2.581}, "bond_angles_degrees": [84.9, 107.1, 110.5, 112.2, 115.8, 122.8], "iao_charge": 1.17, "iao_charge_in_the_clean_stack": 1.32}, {"atom": "Al234", "bonds_angstrom": {"O115": 1.762, "O113": 1.774, "O176": 1.835, "As97": 2.664}, "bond_angles_degrees": [84.9, 91.5, 105.3, 112.0, 121.4, 130.6], "iao_charge": 1.15, "iao_charge_in_the_clean_stack": 1.15}, {"atom": "O245", "bonds_angstrom": {"Al258": 1.722, "Al222": 1.749}, "bond_angles_degrees": [116.5], "iao_charge": -0.92, "iao_charge_in_the_clean_stack": -0.89}], "distances_across_the_defect_angstrom": {"Ga76–In85": 2.92, "Ga75–In66": 2.93, "In85–In66": 3.47, "Ga75–In85": 3.78, "Ga76–In66": 3.87, "Ga75–Ga76": 4.06}, "new_bonds_angstrom": {"In66–Ga75": 2.93, "Ga76–In85": 2.92, "As99–Al189": 2.58, "H110–Al204": 1.92}, "broken_bonds_angstrom": {"O187–Al189": 2.89, "Al234–O245": 2.65}, "largest_move_of_a_host_atom_angstrom": {"within 5 Å": 0.72, "beyond": 1.15}, "localised_orbitals": [{"eV": -0.12, "spin": "both", "filling": 1.0, "share_on_the_near_atoms": 0.6, "largest_shares": {"Ga75": 0.08, "As105": 0.08, "Ga76": 0.07, "In85": 0.06}}, {"eV": 1.19, "spin": "both", "filling": 0.0, "share_on_the_near_atoms": 0.46, "largest_shares": {"In66": 0.1, "Ga75": 0.07, "In85": 0.05, "Ga76": 0.04}}, {"eV": 1.46, "spin": "both", "filling": 0.0, "share_on_the_near_atoms": 0.52, "largest_shares": {"In85": 0.11, "Ga76": 0.1, "In66": 0.04, "Ga75": 0.04}}], "included_correction_for_periodic_images_eV": -0.05, "near_atoms_angstrom": {"In85": [-1.17, -0.45, 1.71], "In66": [-1.26, 0.42, -1.66], "Ga75": [0.88, 1.96, -0.37], "Ga76": [0.91, -2.03, 0.4], "As86": [2.31, 1.89, 1.81], "As62": [2.39, -1.98, -1.8], "As65": [2.6, 2.09, -2.16], "As92": [-3.09, 1.68, 1.89], "As49": [-0.14, 0.07, -4.07], "As68": [-3.11, -1.79, -1.94], "As87": [2.56, -2.28, 2.3], "As74": [-0.14, 4.19, -0.09], "As73": [-0.08, -4.27, 0.0], "As93": [-3.16, -2.15, 1.96], "As97": [-0.41, -0.03, 4.3], "Ga101": [0.72, 2.17, 3.69], "As71": [-3.29, 2.1, -2.04], "As99": [-0.26, -4.45, 4.02], "O113": [-3.05, -1.48, 5.49], "Al234": [-2.46, 0.12, 5.99], "O115": [-3.7, 1.36, 5.82], "O245": [-0.93, 1.66, 7.5], "O193": [-3.05, -3.86, 6.12], "Al189": [-2.16, -5.2, 5.6], "O176": [-2.66, -0.53, 7.69], "O114": [-3.18, 5.86, 5.26], "Al222": [-0.04, 0.55, 8.51], "Al258": [-0.88, 3.32, 7.95], "O231": [-0.87, -5.45, 6.77], "Al238": [-3.76, 5.13, 6.79], "O187": [-3.62, -5.93, 7.97], "Al168": [-5.37, -5.37, 7.81], "Al148": [-2.38, 5.86, 9.02]}}, "change of HSE06's formation energy in a cell of twice the area, eV": 0.06, "higher_forms_without_the_electronic_search": {"r²SCAN": [{"eV_higher": 0.16, "net_spin_moment_mu_B": 0, "new_bonds_angstrom": {"In66–Ga75": 2.93, "Ga76–In85": 2.93, "H110–Al204": 1.9}}, {"eV_higher": 0.23, "net_spin_moment_mu_B": 0, "new_bonds_angstrom": {"In66–Ga75": 2.93, "Ga76–In85": 2.93}}, {"eV_higher": 0.53, "net_spin_moment_mu_B": 0, "new_bonds_angstrom": {"In66–Ga76": 2.98, "Ga75–In85": 2.97}}, {"eV_higher": 0.78, "net_spin_moment_mu_B": 0, "new_bonds_angstrom": {"In66–In85": 3.06, "Ga75–Ga76": 2.68, "H110–Al204": 1.88}, "broken_bonds_angstrom": {"As73–Ga76": 3.57}}, {"eV_higher": 1.45, "net_spin_moment_mu_B": 0, "new_bonds_angstrom": {"In66–In85": 3.07}}]}}, {"charge": "−2", "formation_energy_eV": {"HSE06": 4.34, "HISS": 5.29, "r²SCAN": 3.78}, "in_HSE06": {"net_spin_moment_mu_B": 1, "atoms": [{"atom": "Ga75", "bonds_angstrom": {"As74": 2.471, "As86": 2.532, "As65": 2.55, "In85": 2.991}, "bond_angles_degrees": [94.1, 102.7, 103.3, 104.3, 113.7, 134.2], "iao_charge": -0.02, "iao_charge_in_the_clean_stack": 0.1}, {"atom": "Ga76", "bonds_angstrom": {"As73": 2.486, "As87": 2.542, "As62": 2.618, "In85": 2.758}, "bond_angles_degrees": [97.0, 103.7, 107.3, 108.3, 111.4, 128.0], "iao_charge": -0.04, "iao_charge_in_the_clean_stack": 0.11}, {"atom": "In85", "bonds_angstrom": {"Ga76": 2.758, "As93": 2.809, "As97": 2.972, "Ga75": 2.991, "In66": 3.054}, "iao_charge": 0.08, "iao_charge_in_the_clean_stack": 0.24}, {"atom": "In66", "bonds_angstrom": {"As71": 2.642, "As68": 2.69, "As49": 2.698, "In85": 3.054}, "bond_angles_degrees": [100.4, 101.8, 102.2, 105.6, 111.0, 131.1], "iao_charge": 0.14, "iao_charge_in_the_clean_stack": 0.24}, {"atom": "As92", "bonds_angstrom": {"Ga81": 2.459, "Ga107": 2.481, "In90": 2.594}, "bond_angles_degrees": [101.2, 101.6, 103.1], "iao_charge": -0.22, "iao_charge_in_the_clean_stack": -0.19}, {"atom": "Al127", "bonds_angstrom": {"O248": 1.8, "O150": 1.826, "O229": 1.83, "O239": 1.868, "O200": 2.288}, "iao_charge": 1.33, "iao_charge_in_the_clean_stack": 1.31}, {"atom": "O196", "bonds_angstrom": {"Al216": 1.673, "Al149": 1.739}, "bond_angles_degrees": [124.6], "iao_charge": -0.93, "iao_charge_in_the_clean_stack": -0.91}, {"atom": "O187", "bonds_angstrom": {"Al148": 1.749, "Al168": 1.834, "Al238": 1.841}, "bond_angles_degrees": [95.9, 98.5, 148.0], "iao_charge": -0.9, "iao_charge_in_the_clean_stack": -0.87}], "distances_across_the_defect_angstrom": {"Ga76–In85": 2.76, "Ga75–In85": 2.99, "In85–In66": 3.05, "Ga75–In66": 3.6, "Ga76–In66": 4.0, "Ga75–Ga76": 4.01}, "new_bonds_angstrom": {"In66–In85": 3.05, "Ga75–In85": 2.99, "Ga76–In85": 2.76, "As99–Al189": 2.56, "H110–Al204": 1.91}, "broken_bonds_angstrom": {"In85–As92": 3.08, "Al127–O196": 2.54, "O187–Al189": 2.91, "Al234–O245": 2.72}, "largest_move_of_a_host_atom_angstrom": {"within 5 Å": 1.14, "beyond": 1.13}, "hirshfeld_spins": {"In66": 0.2, "Ga75": 0.12, "In85": 0.1, "As68": 0.06}, "hyperfine_couplings_MHz": [{"atom": "In66", "isotope": "In-115", "isotropic": 2451.0, "principal_values": [2387.3, 2393.9, 2572.0]}, {"atom": "Ga75", "isotope": "Ga-69", "isotropic": 961.8, "principal_values": [934.6, 941.3, 1009.5]}, {"atom": "As86", "isotope": "As-75", "isotropic": 182.6, "principal_values": [166.3, 170.3, 211.1]}, {"atom": "As68", "isotope": "As-75", "isotropic": 171.5, "principal_values": [152.6, 156.7, 205.0]}], "localised_orbitals": [{"eV": 0.31, "spin": "up", "filling": 1.0, "share_on_the_near_atoms": 0.64, "largest_shares": {"Ga76": 0.12, "Ga75": 0.07, "As92": 0.07, "In85": 0.07}}, {"eV": 0.4, "spin": "down", "filling": 1.0, "share_on_the_near_atoms": 0.66, "largest_shares": {"Ga76": 0.13, "Ga75": 0.08, "In85": 0.07, "As92": 0.07}}, {"eV": 0.63, "spin": "up", "filling": 1.0, "share_on_the_near_atoms": 0.68, "largest_shares": {"In66": 0.17, "Ga75": 0.12, "In85": 0.09, "As68": 0.05}}, {"eV": 1.17, "spin": "down", "filling": 0.0, "share_on_the_near_atoms": 0.58, "largest_shares": {"In66": 0.16, "Ga75": 0.1, "In85": 0.08, "As68": 0.04}}, {"eV": 1.77, "spin": "down", "filling": 0.0, "share_on_the_near_atoms": 0.38, "largest_shares": {"In85": 0.1, "Ga75": 0.05, "Ga76": 0.04, "As97": 0.03}}], "included_correction_for_periodic_images_eV": 0.01, "near_atoms_angstrom": {"In85": [-0.85, -0.24, 1.2], "Ga75": [0.89, 1.88, 0.01], "Ga76": [0.98, -2.11, 0.34], "In66": [-1.68, 0.04, -1.73], "As62": [2.41, -2.09, -1.85], "As86": [2.46, 1.96, 1.99], "As65": [2.46, 1.97, -2.0], "As49": [-0.23, -0.03, -4.0], "As93": [-3.01, -1.93, 1.83], "As92": [-3.14, 1.7, 1.9], "As74": [-0.16, 4.12, -0.03], "As97": [-0.44, 0.02, 4.13], "As87": [2.59, -2.31, 2.3], "As73": [-0.09, -4.33, -0.01], "Ga101": [0.73, 2.2, 3.72], "As68": [-3.32, -2.07, -2.04], "As71": [-3.39, 2.03, -2.04], "In90": [-1.94, 4.0, 1.88], "Ga81": [-4.74, 1.98, 0.06], "Ga107": [-4.56, 1.91, 3.93], "Al238": [-3.73, 5.17, 6.8], "O187": [-3.59, -5.89, 8.0], "Al168": [-5.33, -5.31, 7.82], "Al148": [-2.36, 5.9, 9.03], "O200": [2.39, -3.28, 11.16], "O239": [4.78, -2.02, 10.9], "O248": [4.56, -4.76, 11.29], "Al127": [4.4, -3.25, 12.25], "O229": [3.3, -2.27, 13.34], "Al216": [1.58, -5.5, 13.02], "O196": [3.18, -5.16, 13.39], "O150": [6.04, -3.5, 13.01], "Al149": [4.04, -5.83, 14.74]}}, "change of HSE06's formation energy in a cell of twice the area, eV": 0.17, "higher_forms_without_the_electronic_search": {"r²SCAN": [{"eV_higher": 0.25, "net_spin_moment_mu_B": 1, "new_bonds_angstrom": {"In66–Ga75": 2.97, "In66–In85": 3.18, "Ga76–In85": 2.88, "H110–Al204": 1.89}}, {"eV_higher": 0.35, "net_spin_moment_mu_B": 1, "new_bonds_angstrom": {"In66–Ga75": 2.98, "In66–In85": 3.2, "Ga76–In85": 2.88}}, {"eV_higher": 0.73, "net_spin_moment_mu_B": 1, "new_bonds_angstrom": {"In66–Ga76": 2.69, "Ga75–Ga76": 2.47, "Ga76–In85": 2.86, "H110–Al204": 1.88}, "broken_bonds_angstrom": {"As62–Ga76": 2.86, "As73–Ga76": 3.8, "Ga76–As87": 3.64}}]}}, {"charge": "−3", "formation_energy_eV": {"HSE06": 5.21, "HISS": 6.28, "r²SCAN": 4.44}, "in_HSE06": {"net_spin_moment_mu_B": 0, "atoms": [{"atom": "Ga75", "bonds_angstrom": {"As74": 2.475, "As86": 2.491, "As65": 2.575, "In85": 2.715}, "bond_angles_degrees": [100.7, 104.4, 105.8, 107.0, 114.4, 123.5], "iao_charge": -0.04, "iao_charge_in_the_clean_stack": 0.1}, {"atom": "Ga76", "bonds_angstrom": {"As73": 2.483, "As87": 2.55, "As62": 2.604, "In85": 2.665}, "bond_angles_degrees": [98.1, 108.0, 108.8, 109.4, 112.7, 119.3], "iao_charge": -0.04, "iao_charge_in_the_clean_stack": 0.11}, {"atom": "In85", "bonds_angstrom": {"Ga76": 2.665, "Ga75": 2.715, "In66": 2.787, "As93": 2.974}, "bond_angles_degrees": [91.2, 92.3, 97.2, 97.2, 97.4, 164.4], "iao_charge": 0.01, "iao_charge_in_the_clean_stack": 0.24}, {"atom": "In66", "bonds_angstrom": {"As68": 2.638, "As71": 2.64, "As49": 2.708, "In85": 2.787}, "bond_angles_degrees": [103.8, 105.2, 105.2, 108.9, 111.1, 121.2], "iao_charge": 0.08, "iao_charge_in_the_clean_stack": 0.24}, {"atom": "As92", "bonds_angstrom": {"Ga81": 2.458, "Ga107": 2.473, "In90": 2.596}, "bond_angles_degrees": [100.5, 101.1, 102.4], "iao_charge": -0.23, "iao_charge_in_the_clean_stack": -0.19}, {"atom": "As97", "bonds_angstrom": {"Ga101": 2.485, "Ga98": 2.485, "Al234": 2.608}, "bond_angles_degrees": [115.7, 116.7, 118.3], "iao_charge": -0.31, "iao_charge_in_the_clean_stack": -0.24}, {"atom": "Al127", "bonds_angstrom": {"O248": 1.799, "O150": 1.823, "O229": 1.829, "O239": 1.858, "O200": 2.287}, "iao_charge": 1.33, "iao_charge_in_the_clean_stack": 1.31}, {"atom": "O196", "bonds_angstrom": {"Al216": 1.671, "Al149": 1.735}, "bond_angles_degrees": [125.6], "iao_charge": -0.94, "iao_charge_in_the_clean_stack": -0.91}], "distances_across_the_defect_angstrom": {"Ga76–In85": 2.67, "Ga75–In85": 2.71, "In85–In66": 2.79, "Ga75–In66": 3.93, "Ga75–Ga76": 4.03, "Ga76–In66": 4.09}, "new_bonds_angstrom": {"In66–In85": 2.79, "Ga75–In85": 2.71, "Ga76–In85": 2.67, "As99–Al189": 2.55, "H110–Al204": 1.91}, "broken_bonds_angstrom": {"In85–As92": 3.25, "In85–As97": 3.46, "Al127–O196": 2.58, "O187–Al189": 2.93, "Al234–O245": 2.75}, "largest_move_of_a_host_atom_angstrom": {"within 5 Å": 1.57, "beyond": 1.14}, "localised_orbitals": [{"eV": 0.5, "spin": "both", "filling": 1.0, "share_on_the_near_atoms": 0.62, "largest_shares": {"Ga76": 0.11, "In85": 0.09, "As92": 0.08, "Ga75": 0.06}}, {"eV": 0.69, "spin": "both", "filling": 1.0, "share_on_the_near_atoms": 0.65, "largest_shares": {"In66": 0.14, "In85": 0.13, "Ga75": 0.1, "As97": 0.05}}], "included_correction_for_periodic_images_eV": 0.12, "near_atoms_angstrom": {"In85": [-0.71, -0.16, 0.75], "Ga75": [0.96, 1.89, 0.14], "Ga76": [1.02, -2.14, 0.3], "In66": [-1.83, -0.08, -1.8], "As65": [2.44, 1.95, -1.97], "As62": [2.43, -2.12, -1.89], "As86": [2.53, 2.01, 2.07], "As93": [-2.93, -1.82, 1.81], "As49": [-0.27, -0.06, -4.02], "As92": [-3.13, 1.69, 1.89], "As74": [-0.15, 4.1, -0.02], "As87": [2.58, -2.3, 2.31], "As97": [-0.45, 0.03, 4.19], "As73": [-0.1, -4.33, -0.03], "Ga101": [0.72, 2.18, 3.74], "As71": [-3.44, 1.99, -2.07], "As68": [-3.43, -2.16, -2.1], "Ga98": [0.93, -2.03, 4.13], "In90": [-1.94, 4.0, 1.88], "Ga81": [-4.75, 1.98, 0.07], "Ga107": [-4.55, 1.92, 3.9], "Al234": [-2.41, 0.16, 5.91], "O200": [2.4, -3.27, 11.16], "O239": [4.79, -2.0, 10.9], "O248": [4.57, -4.75, 11.31], "Al127": [4.41, -3.23, 12.25], "O229": [3.31, -2.27, 13.35], "Al216": [1.58, -5.5, 13.02], "O196": [3.18, -5.17, 13.4], "O150": [6.05, -3.49, 13.01], "Al149": [4.05, -5.83, 14.75]}}, "change of HSE06's formation energy in a cell of twice the area, eV": 0.34, "higher_forms_without_the_electronic_search": {"HSE06": [{"eV_higher": 0.09, "net_spin_moment_mu_B": 0, "new_bonds_angstrom": {"In66–Ga76": 2.57, "Ga75–Ga76": 2.41, "Ga76–In85": 2.57, "As99–Al189": 2.53, "H110–Al204": 1.88}, "broken_bonds_angstrom": {"As62–Ga76": 3.74, "As73–Ga76": 4.14, "Ga76–As87": 4.06, "Al127–O196": 2.58, "O187–Al189": 2.97, "Al234–O245": 2.76}}], "r²SCAN": [{"eV_higher": 0.04, "net_spin_moment_mu_B": 0, "new_bonds_angstrom": {"In66–Ga76": 2.56, "Ga75–Ga76": 2.39, "Ga76–In85": 2.56, "As99–Al189": 2.53, "H110–Al204": 1.89}, "broken_bonds_angstrom": {"As62–Ga76": 3.75, "As73–Ga76": 4.17, "Ga76–As87": 4.07, "Al127–O196": 2.52, "O187–Al189": 2.95, "Al234–O245": 2.72}}, {"eV_higher": 0.3, "net_spin_moment_mu_B": 0, "new_bonds_angstrom": {"In66–In85": 2.75, "Ga75–In85": 2.7, "Ga76–In85": 2.64, "As97–Al242": 2.64}, "broken_bonds_angstrom": {"In85–As92": 3.37, "In85–As93": 3.04, "In85–As97": 4.03}}]}}], "charges_tried_and_not_held": {"r²SCAN": {"+2": "the charge or a change of bonds went elsewhere in the stack", "−4": "the charge or a change of bonds went elsewhere in the stack"}}, "agreement_of_the_functionals": {"formation_energies_of_one_sign": "5 of 5"}, "run_times": ["r²SCAN relaxation in our DFT code, 28 runs (261 to 262 atoms): 141 to 1,421 s each on 16 vCPUs (AMD EPYC, AMD EPYC 9755, Intel Xeon, Intel Xeon Platinum 8375C, Intel Xeon Platinum 8488C).", "search of the defect's forms with the learned potential PET-MAD, 2 runs (261 atoms): 331 to 388 s each on 16 vCPUs (AMD EPYC).", "r²SCAN single point with a search for lower states in our DFT code (262 atoms): 126 s on 32 vCPUs (AMD EPYC).", "r²SCAN rough single points on the proposed forms in our DFT code, 3 runs (261 atoms): 260 to 356 s each on 16 vCPUs (AMD EPYC, AMD EPYC 9755, Intel Xeon).", "r²SCAN relaxation in our DFT code, 24 runs (261 atoms): 283 to 1,814 s each on 32 vCPUs (AMD EPYC, AMD EPYC 9755, Intel Xeon).", "r²SCAN relaxation in our DFT code, 16 runs (261 to 262 atoms): 15 to 30 s each on one H100.", "relaxations with a learned potential, and not DFT, 11 runs (261 atoms): 5 to 13 s each on one shared H100.", "r²SCAN single point with a search for lower states in our DFT code, 11 runs (261 atoms): 15 to 21 s each on one H100.", "HSE06 relaxation in our DFT code, 2 runs (262 to 524 atoms): 30 to 64 s each on one H200.", "HSE06 single point with a search for lower states in our DFT code (262 atoms): 59 s on one H200.", "HSE06 relaxation in our DFT code, 18 runs (261 to 523 atoms): 22 to 194 s each on one H100.", "HSE06 single point with a search for lower states in our DFT code, 14 runs (261 atoms): 54 to 67 s each on one H100.", "HISS single point with a search for lower states in our DFT code, 6 runs (261 to 262 atoms): 71 to 85 s each on one H100.", "TASK single point with a search for lower states in our DFT code, 5 runs (261 atoms): 16 to 23 s each on one H100.", "TASK single point with a search for lower states in our DFT code (262 atoms): 118 s on 32 vCPUs (AMD EPYC)."]}